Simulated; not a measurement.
{"material": "amorphous SiO₂/largely crystalline HfO₂ with an oxide layer of 50% Gd and 50% P", "family": "dipole layers between amorphous silica and largely crystalline hafnia", "design": {"dopant": "P", "codopant": "Gd", "share": 50}, "added_cations_1e14_per_cm2": {"Gd": 3.63, "P": 3.63}, "method": "Learned potentials made this structure. NEP89 quenched the two films, and PET-MAD relaxed them, and then, with every mass set to 25 u, melted the middle of the stack at 5000 K, held it at 3200 K for 4.5 ps, cooled it to 1400 K in 9 ps and then to 100 K, and relaxed it. r²SCAN in VASP at 420 eV (PAW, Γ point, dipole correction) then relaxed it for up to 12 steps, towards 0.12 eV/Å. Atoms tagged 0 stayed where the potentials put them, and those tagged 2 moved as one body. A threshold shift is the vacuum step of a blank, which is the same stack with a layer of HfO₂, less this stack's. The learned potential is poor for open 4f shells, so it melted Y in place of Gd, and only the DFT relaxation tells the two apart. There Gd is trivalent, with its 4f electrons held in the core, so their levels are left out of the gap. In trials with P alone, no chain of bonds joined the silica to the hafnia in 3 of 16 cells. The shift of such a cell is that of two separate faces with the oxide between them, and not of a bonded gate stack. Our DFT code has no PAW file of Eu, Gd or Yb with 4f in the core, so VASP calculated these cells. The undoped ones are our DFT code's.", "check_against_measurements": "This method missed its check: for six elements, differences between mean shifts were 0.32 V off, where 0.25 was allowed and predicting no change gives 0.44. That supports a large change's direction, and not its size. The other quantities are unchecked. Measured with Gd alone, in other stacks: about −0.35 V from a cap of unknown dose, though +0.11 V without the gate's silicon overlayer (Caraveo-Frescas et al., Applied Physics Letters, 2012). No measured shift was compared for P.", "limits": "There is no silicon channel, gate metal or fixed charge, and the layer was put at the interface by hand. The potentials have no explicit long-range electrostatics. PET-MAD's energies favour large dipoles more than r²SCAN's do, so it probably exaggerates differences between layers. The slab's free faces can set its gap. The melt's height is fixed by an assumed volume for each oxide, which the added thickness mostly repeats.", "note": "This is one small glass. Its step scatters from glass to glass by 0.6 to 1.2 V, depending on the layer, so only the mean of many is a prediction. A state's shares are of its weight inside VASP's PAW spheres, and another division would give other shares.", "zero_of_the_shifts": "The blank only adds HfO₂ to HfO₂, which should shift nothing, yet its vacuum step lies 0.26 ± 0.05 V from that of the stack with no layer, for an unknown cause. So the zero of these shifts is unsure by about that much, and those from the blank were mostly more negative than the measured ones.", "threshold_shift_of_all_cells_V": {"mean": -0.364, "standard_error": 0.089, "cells": 127, "mean_from_the_stack_with_no_layer": -0.092}, "r2SCAN": {"vacuum_step_hafnia_less_silica_eV": -0.962, "slab_gap_eV": 4.413, "highest_filled_state_shares": {"O": 0.93, "Si": 0.0, "Hf": 0.07, "P": 0.0, "Gd": 0.0}, "lowest_empty_state_shares": {"O": 0.17, "Si": 0.0, "Hf": 0.68, "P": 0.0, "Gd": 0.14}, "threshold_shift_V": -0.815, "largest_force_left_eV_per_angstrom": 0.073, "dopants": {"Gd": {"effective_coordination_number": 5.11, "oxygen_bond_angstrom": 2.264, "share_of_its_oxygens_on_Si": 0.32, "share_of_its_oxygens_on_Hf": 0.58}, "P": {"effective_coordination_number": 3.96, "oxygen_bond_angstrom": 1.531, "share_of_its_oxygens_on_Si": 0.19, "share_of_its_oxygens_on_Hf": 0.5}}, "Si_O_Si_bridges": 42, "oxygens_on_one_Si": 12, "O_O_bonds": 0}, "structure_from_the_learned_potentials": {"cell_angstrom": [10.5, 10.5, 30.0], "elements": "O O Si O Si Si Si O O O O Si O O O O O O O Si O Si O Si O Si Si O O Si O Si O O O O O Si O O Si O Si Si O O Si O O O O Si Si O O O Si O Si O O O O O O O O Si O Si Si O O O O O Hf O O Hf Hf Hf O O Hf O O O O O Hf O O Hf Hf Hf Hf O O O O O Hf O Hf O O O Hf O O O O O O O Hf Hf Hf Hf Hf O Hf Hf O O O O O O Hf O O Hf O O O Hf O O Hf O O O O O P O O O Gd O O O O Gd O Gd O O O P O P O Gd P O", "tags": "101011100100100101101010100100100100001110111010000001001110011101100010112121111111211222211212121111211221211222221111112121111111211112211111111111111111111111111111", "positions_angstrom": [[3.754, 1.345, 9.935], [4.858, 1.587, 7.554], [5.113, 7.036, 9.365], [4.294, 5.002, 6.632], [0.643, 3.327, 11.538], [3.456, 1.996, 11.42], [0.892, 0.901, 17.063], [9.667, 4.363, 6.036], [8.791, 8.791, 8.18], [1.914, 2.466, 11.176], [9.619, 6.216, 7.7], [8.195, 3.984, 6.657], [6.231, 6.084, 13.051], [8.882, 0.385, 5.085], [7.023, 5.058, 6.301], [10.197, 3.524, 10.237], [2.601, 3.229, 5.82], [4.101, 2.494, 15.818], [7.838, 2.525, 10.59], [2.325, 1.642, 5.921], [1.443, 7.622, 18.14], [7.65, 1.052, 5.931], [4.71, 6.418, 10.823], [9.894, 7.629, 8.436], [5.461, 8.491, 12.126], [5.708, 5.776, 6.889], [1.197, 8.036, 6.16], [9.613, 6.448, 12.52], [0.794, 8.129, 7.758], [0.125, 5.529, 6.606], [6.888, 10.449, 10.893], [8.999, 10.402, 8.185], [2.305, 1.253, 7.524], [3.541, 0.959, 12.707], [0.942, 1.291, 5.178], [7.701, 0.554, 7.483], [5.988, 5.991, 8.476], [3.509, 1.893, 8.431], [7.846, 7.883, 11.296], [5.975, 8.392, 9.58], [2.785, 6.765, 14.632], [0.524, 9.231, 5.308], [6.585, 8.859, 10.994], [5.016, 6.934, 12.345], [1.025, 4.724, 12.228], [8.339, 3.732, 8.254], [0.245, 5.619, 13.353], [3.242, 3.494, 8.44], [4.696, 9.592, 6.997], [5.389, 7.23, 6.227], [7.774, 2.646, 5.878], [4.857, 0.524, 6.296], [4.173, 8.086, 6.905], [8.282, 5.274, 10.498], [3.883, 7.493, 8.398], [3.593, 0.827, 5.312], [8.628, 3.799, 9.862], [3.77, 6.784, 13.34], [8.92, 6.682, 11.083], [1.544, 5.079, 7.266], [6.196, 0.616, 5.397], [8.962, 0.539, 12.175], [4.445, 3.154, 11.899], [9.997, 7.281, 10.014], [0.556, 6.672, 5.539], [9.192, 0.476, 9.663], [1.317, 6.668, 13.984], [10.387, 0.167, 5.665], [2.803, 8.039, 6.044], [2.924, 4.26, 7.036], [8.161, 0.947, 10.809], [10.269, 0.291, 7.275], [5.031, 2.849, 21.656], [8.496, 0.998, 22.114], [6.053, 4.589, 23.091], [1.761, 1.051, 18.435], [1.778, 6.336, 24.068], [4.956, 6.348, 21.449], [2.859, 8.262, 15.325], [9.234, 5.203, 20.209], [5.523, 6.372, 19.319], [8.684, 1.188, 16.463], [2.755, 3.368, 18.035], [7.351, 10.166, 20.403], [9.463, 1.087, 23.846], [5.204, 2.377, 18.098], [0.266, 2.03, 20.376], [6.051, 1.089, 23.098], [8.249, 2.837, 24.193], [3.108, 8.087, 24.03], [6.941, 6.342, 22.473], [7.264, 10.174, 16.055], [3.208, 4.564, 20.384], [1.778, 9.833, 24.072], [4.015, 8.138, 22.206], [6.942, 2.838, 22.474], [2.029, 2.899, 19.911], [8.247, 6.331, 24.188], [5.868, 4.78, 18.097], [8.342, 8.065, 22.166], [0.044, 9.804, 19.811], [10.211, 6.933, 19.909], [9.465, 4.587, 23.833], [10.281, 10.16, 17.072], [4.18, 4.144, 16.948], [3.104, 1.085, 24.019], [0.027, 2.829, 23.13], [3.526, 6.221, 18.651], [6.942, 9.839, 22.476], [8.56, 4.636, 22.061], [2.485, 6.306, 22.149], [8.247, 9.833, 24.199], [0.026, 6.335, 23.132], [0.025, 9.833, 23.141], [6.051, 8.089, 23.1], [0.738, 4.582, 24.906], [4.026, 4.534, 22.227], [4.054, 1.129, 22.234], [3.341, 7.793, 17.323], [7.058, 3.033, 18.55], [1.978, 6.245, 20.044], [7.711, 2.917, 16.516], [9.463, 8.087, 23.842], [9.214, 0.933, 20.219], [3.106, 4.589, 24.018], [2.849, 8.134, 20.429], [9.209, 6.968, 17.034], [2.475, 9.926, 22.138], [3.248, 1.158, 20.292], [0.716, 4.601, 20.007], [10.055, 8.235, 18.357], [4.95, 9.865, 21.746], [0.738, 1.087, 24.915], [3.937, 0.992, 17.426], [6.064, 8.608, 14.688], [6.258, 0.603, 13.943], [7.55, 2.736, 20.488], [1.777, 2.834, 24.066], [0.737, 8.082, 24.913], [3.295, 9.598, 18.195], [2.122, 9.981, 19.972], [5.853, 8.313, 19.857], [8.679, 4.386, 18.522], [2.541, 2.847, 22.175], [4.699, 10.395, 15.755], [5.791, 10.374, 18.391], [6.526, 5.072, 14.217], [7.271, 6.002, 20.356], [10.457, 2.188, 16.751], [10.18, 4.759, 14.552], [7.235, 7.78, 16.396], [10.336, 2.49, 12.716], [0.667, 0.158, 13.332], [3.133, 5.866, 15.954], [5.391, 7.412, 17.457], [2.639, 10.234, 14.207], [9.214, 1.188, 14.505], [9.134, 4.707, 16.344], [5.222, 4.667, 14.932], [7.103, 3.808, 13.634], [7.837, 8.816, 18.402], [6.068, 10.086, 15.038], [8.32, 1.311, 18.458], [9.972, 1.072, 13.214], [7.436, 5.803, 15.234], [5.179, 2.54, 13.806], [6.644, 9.457, 19.209], [2.131, 0.672, 16.04]]}, "structure_after_r2SCAN": {"cell_angstrom": [10.5, 10.5, 30.0], "elements": "O O Si O Si Si Si O O O O Si O O O O O O O Si O Si O Si O Si Si O O Si O Si O O O O O Si O O Si O Si Si O O Si O O O O Si Si O O O Si O Si O O O O O O O O Si O Si Si O O O O O Hf O O Hf Hf Hf O O Hf O O O O O Hf O O Hf Hf Hf Hf O O O O O Hf O Hf O O O Hf O O O O O O O Hf Hf Hf Hf Hf O Hf Hf O O O O O O Hf O O Hf O O O Hf O O Hf O O O O O P O O O Gd O O O O Gd O Gd O O O P O P O Gd P O", "tags": "101011100100100101101010100100100100001110111010000001001110011101100010112121111111211222211212121111211221211222221111112121111111211112211111111111111111111111111111", "positions_angstrom": [[3.712, 1.399, 9.952], [4.858, 1.587, 7.554], [5.127, 7.058, 9.352], [4.294, 5.002, 6.632], [0.6, 3.509, 11.487], [3.4, 2.178, 11.368], [0.766, 1.323, 16.955], [9.667, 4.363, 6.036], [8.791, 8.791, 8.18], [1.852, 2.623, 11.116], [9.619, 6.216, 7.7], [8.195, 3.984, 6.657], [6.204, 6.344, 13.062], [8.882, 0.385, 5.085], [7.023, 5.058, 6.301], [10.155, 3.704, 10.193], [2.601, 3.229, 5.82], [3.859, 2.846, 15.78], [7.795, 2.637, 10.558], [2.325, 1.642, 5.921], [1.26, 8.036, 18.03], [7.65, 1.052, 5.931], [4.713, 6.507, 10.826], [9.894, 7.629, 8.436], [5.41, 8.665, 12.016], [5.708, 5.776, 6.889], [1.197, 8.036, 6.16], [9.513, 6.546, 12.51], [0.794, 8.129, 7.758], [0.125, 5.529, 6.606], [6.831, 10.558, 10.77], [8.999, 10.402, 8.185], [2.305, 1.253, 7.524], [3.483, 1.191, 12.677], [0.942, 1.291, 5.178], [7.701, 0.554, 7.483], [5.988, 5.991, 8.476], [3.509, 1.893, 8.431], [7.825, 8.023, 11.243], [5.993, 8.422, 9.494], [2.702, 7.041, 14.565], [0.524, 9.231, 5.308], [6.555, 8.974, 10.898], [4.976, 7.125, 12.316], [1.004, 4.903, 12.175], [8.339, 3.732, 8.254], [0.231, 5.809, 13.298], [3.242, 3.494, 8.44], [4.696, 9.592, 6.997], [5.389, 7.23, 6.227], [7.774, 2.646, 5.878], [4.857, 0.524, 6.296], [4.173, 8.086, 6.905], [8.193, 5.388, 10.465], [3.883, 7.493, 8.398], [3.593, 0.827, 5.312], [8.575, 3.914, 9.85], [3.73, 7.025, 13.31], [8.856, 6.782, 11.061], [1.544, 5.079, 7.266], [6.196, 0.616, 5.397], [8.808, 0.737, 12.178], [4.36, 3.374, 11.813], [9.989, 7.313, 10.014], [0.556, 6.672, 5.539], [9.167, 0.527, 9.654], [1.266, 6.949, 13.836], [10.387, 0.167, 5.665], [2.803, 8.039, 6.044], [2.924, 4.26, 7.036], [8.098, 1.058, 10.749], [10.269, 0.291, 7.275], [4.774, 3.356, 21.585], [8.263, 1.487, 21.99], [5.799, 5.099, 22.975], [1.668, 1.515, 18.296], [1.524, 6.846, 23.952], [4.723, 6.85, 21.351], [2.768, 8.54, 15.249], [9.007, 5.686, 20.132], [5.314, 6.807, 19.244], [8.528, 1.549, 16.425], [2.437, 4.005, 17.981], [7.126, 10.621, 20.278], [9.209, 1.597, 23.73], [4.961, 2.783, 18.012], [0.058, 2.466, 20.218], [5.797, 1.599, 22.983], [7.995, 3.347, 24.077], [2.854, 8.597, 23.914], [6.687, 6.852, 22.357], [7.164, 10.518, 15.936], [2.966, 5.058, 20.314], [1.524, 10.343, 23.956], [3.766, 8.648, 22.103], [6.688, 3.348, 22.358], [1.81, 3.398, 19.821], [7.993, 6.841, 24.072], [5.63, 5.167, 18.092], [8.092, 8.582, 22.056], [-0.12, 10.251, 19.714], [10.008, 7.405, 19.829], [9.211, 5.097, 23.717], [10.135, 10.592, 17.017], [3.965, 4.487, 16.912], [2.85, 1.595, 23.903], [-0.227, 3.339, 23.014], [3.34, 6.743, 18.658], [6.688, 10.349, 22.36], [8.306, 5.123, 21.955], [2.252, 6.817, 22.06], [7.993, 10.343, 24.083], [-0.228, 6.845, 23.016], [-0.229, 10.343, 23.025], [5.797, 8.599, 22.984], [0.484, 5.092, 24.79], [3.784, 5.035, 22.139], [3.815, 1.635, 22.143], [3.167, 8.188, 17.27], [6.849, 3.451, 18.46], [1.746, 6.731, 19.989], [7.563, 3.269, 16.449], [9.21, 8.597, 23.726], [9.056, 1.31, 20.132], [2.852, 5.099, 23.902], [2.586, 8.633, 20.354], [9.113, 7.349, 16.98], [2.24, 10.436, 22.043], [3.022, 1.664, 20.223], [0.475, 5.08, 20.0], [9.895, 8.653, 18.264], [4.708, 10.367, 21.622], [0.484, 1.597, 24.799], [3.869, 1.292, 17.281], [5.966, 8.949, 14.561], [6.22, 0.917, 13.8], [7.232, 3.228, 20.393], [1.523, 3.344, 23.95], [0.483, 8.592, 24.797], [3.135, 9.993, 18.107], [1.94, 10.482, 19.878], [5.631, 8.773, 19.716], [8.438, 4.815, 18.488], [2.298, 3.348, 22.084], [4.625, 10.779, 15.595], [5.649, 10.79, 18.207], [6.48, 5.319, 14.218], [7.067, 6.521, 20.274], [10.296, 2.602, 16.668], [10.265, 4.961, 14.542], [7.102, 8.074, 16.298], [10.227, 2.695, 12.63], [0.507, 0.376, 13.259], [2.992, 6.16, 15.901], [5.214, 7.787, 17.358], [2.473, 10.467, 14.106], [9.125, 1.484, 14.481], [9.166, 4.975, 16.339], [5.17, 4.975, 14.939], [7.006, 4.052, 13.608], [7.671, 9.225, 18.312], [5.995, 10.421, 14.896], [8.154, 1.732, 18.404], [9.83, 1.309, 13.173], [7.424, 6.037, 15.2], [5.04, 2.822, 13.788], [6.468, 9.88, 19.082], [1.973, 0.983, 15.921]]}, "run_times": ["melt and quench of 2 cells with the learned potential PET-MAD, 64 runs (168 atoms): 2,026 to 5,715 s each on 4 vCPUs (AMD EPYC, Intel Xeon).", "r²SCAN relaxation in VASP, 127 runs (168 atoms): 1,042 to 12,945 s each on 16 vCPUs (AMD EPYC, Intel Xeon).", "HSE06 single point in VASP, 4 runs (168 atoms): 2,112 to 3,821 s each on 16 vCPUs (AMD EPYC)."]}